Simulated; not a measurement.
{"formula": "V5Mo4Ni", "space_group": "P4/mmm", "property": "electric field gradients and quadrupole couplings", "method": {"name": "r²SCAN", "program": "our DFT code", "known_error": "In our tests on 74 crystals, none a known magnet or with a U, 83 quadrupole couplings lay typically 10% from the measured ones, but small ones can be far off, and in four salts with nearly degenerate d orbitals Fe's Mössbauer splittings were mostly 1.6 to 3 times too large."}, "notes": ["The gradients are for atoms at rest. Vzz is the tensor's principal value of largest size. A coupling is the size of eQVzz/h, for the isotope's tabulated quadrupole moment Q (Stone, IAEA, INDC(NDS)-0833, 2021). A site's number counts its element's sites in the structure's order.", "The gradient at Ni is less sure than the known error says. In our repeats of gradients over 0.3 × 10²¹ V/m² that passed our other checks, our DFT code's and VASP's sizes differed by over a quarter at 17 of 48 sites of Ni and 12 of 44 of Ir, against 4% of all others.", "The gradients are those of the magnetic state, whose order, uneven filling of the orbitals or slight distortion can give a site a gradient or an asymmetry that the structure's symmetry forbids. Where it makes a site's atoms differ, the largest is given. An NQR line leaves out the hyperfine field of that order, which would split it.", "The remaining notes are on the crystal's structure and ground state.", "r²SCAN can give a metal moments that are too large, or that the real one lacks, and can choose the wrong order."], "caution": "Some of these results are doubtful; see the notes after them.", "structure": {"cell": {"a": 3.053, "c": 14.92}, "sites": [["V", "1a", 0, 0, 0], ["V", "2g", 0, 0, 0.2058], ["V", "2g", 0, 0, 0.4062], ["Mo", "2h", 0.5, 0.5, 0.1023], ["Mo", "2h", 0.5, 0.5, 0.3082], ["Ni", "1d", 0.5, 0.5, 0.5]], "relaxed_in": "r²SCAN", "starting_structure": "a calculated one from the Alexandria database"}, "values": {"sites": {"V1": {"Vzz_1e21_V_per_m2": 0.22, "asymmetry": 0.0, "Vzz_axis": "along c", "isotope": "51V", "quadrupole_coupling_size_MHz": 0.274, "highest_NQR_line_MHz": 0.059}, "V2": {"Vzz_1e21_V_per_m2": 0.04, "asymmetry": 0.0, "Vzz_axis": "along c", "isotope": "51V", "quadrupole_coupling_size_MHz": 0.051, "highest_NQR_line_MHz": 0.011}, "V3": {"Vzz_1e21_V_per_m2": 1.36, "asymmetry": 0.0, "Vzz_axis": "along c (towards a neighbouring V)", "isotope": "51V", "quadrupole_coupling_size_MHz": 1.7, "highest_NQR_line_MHz": 0.365}, "Mo1": {"Vzz_1e21_V_per_m2": -0.44, "asymmetry": 0.0, "isotope": "95Mo", "quadrupole_coupling_size_MHz": 0.234, "highest_NQR_line_MHz": 0.07}, "Mo2": {"Vzz_1e21_V_per_m2": 1.85, "asymmetry": 0.0, "isotope": "95Mo", "quadrupole_coupling_size_MHz": 0.981, "highest_NQR_line_MHz": 0.294}, "Ni": {"Vzz_1e21_V_per_m2": -2.22, "asymmetry": 0.0, "isotope": "61Ni", "quadrupole_coupling_size_MHz": 8.71, "highest_NQR_line_MHz": 4.35}}}, "ground_state": {"method": "r²SCAN", "program": "our DFT code", "energy_above_hull_meV_per_atom": 47, "magnetic_order": "ferromagnetic", "kind_of_order_is_decided_in_this_method": false}, "notes_on_the_results": {"notes": ["At V1, a coarser mesh of k-points changes the gradient by 13%.", "At V2, a coarser mesh of k-points changes the gradient by 27%.", "By Löwdin's projections, V1's d orbitals hold 3.92 electrons, and dxy + dx²−y² − (dxz + dyz)/2 − dz² is 0.00, with z along the axis of Vzz; V2's d orbitals hold 3.92 electrons, and dxy + dx²−y² − (dxz + dyz)/2 − dz² is 0.00, with z along the axis of Vzz; V3's d orbitals hold 3.92 electrons, and dxy + dx²−y² − (dxz + dyz)/2 − dz² is +0.01, with z along the axis of Vzz. These counts move charge from anions to cations, so they compare only between sites with like neighbours, and to about 0.03 electron. A positive imbalance makes Vzz more positive, but uneven p orbitals, which aren't counted, often outweigh it.", "At Mo1, Mo2 and Ni, a coarser mesh of k-points may change the gradient by up to a quarter, or by 0.04 × 10²¹ V/m² where it is small.", "The remaining notes are on the crystal's structure and ground state.", "The magnetic order is undecided, since the lowest states are too close to rank with confidence."]}, "run_times": {"this_property": ["Our DFT code, r²SCAN single point with electric field gradients, 2 runs (10 atoms, spin-polarised): 52 s (1,350 k-points) and 61 s (2,888 k-points) on 16 vCPUs (AMD EPYC).", "Our DFT code, r²SCAN single point (10 atoms, 676 k-points, spin-polarised): 22 s on 16 vCPUs (AMD EPYC).", "Together these used 36 vCPU-minutes."]}}